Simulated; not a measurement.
{"formula": "Y3MgIn", "space_group": "Cmcm", "property": "magnetic moments under pressure", "method": {"name": "r²SCAN, from cells of slightly less and more volume with the shape and atoms relaxed, at 0 K", "program": "dft", "known_error": "In our tests of r²SCAN on three strongly magnetic metals, the net moment's fall with pressure was within 12% of the measured one in two of them, but three times too small in YFe₂, and in 29 crystals whose d ln m/d ln V was 1 or more, another meta-GGA found no magnetic order in half, and typically differed by a factor of two in the rest."}, "notes": ["The remaining notes are on the crystal's structure and ground state.", "r²SCAN can give a metal moments that are too large, or that the real one lacks, and can choose the wrong order."], "caution": "The crystal's structure or ground state is in some doubt; see the notes after the results.", "structure": {"cell": {"a": 5.299, "b": 20.106, "c": 5.3}, "sites": [["Y", "4c", 0, 0.0592, 0.25], ["Y", "4c", 0, 0.2503, 0.25], ["Y", "4c", 0, 0.4409, 0.25], ["Mg", "4c", 0, 0.8463, 0.25], ["In", "4c", 0, 0.6556, 0.25]], "relaxed_in": "r²SCAN", "starting_structure": "a calculated one from the Alexandria database"}, "values": {"log_moment_slope_with_log_volume": -0.07, "hydrostatic_bulk_modulus_GPa": 51.3}, "ground_state": {"method": "r²SCAN", "program": "dft", "energy_above_hull_meV_per_atom": 10, "magnetic_order": "ferromagnetic", "kind_of_order_is_decided_in_this_method": false}, "notes_on_the_results": {"notes": ["With 2% less and more volume (steps of 0.02 in ln V), and the shape and atoms relaxed, in the same magnetic order, the pressure changes by +1.06 and −0.99 GPa, which is a bulk modulus of 51.3 GPa. Each 1% of volume changes a by 0.30%, b by 0.39% and c by 0.30%.", "The integral of the spin density's size, which is 0.36 μB per atom, changes by +0.12% when squeezed and by −0.15% when stretched, so d ln m/d ln V is −0.07. The net moment changes by +0.032 and −0.031 μB per formula unit.", "The remaining notes are on the crystal's structure and ground state.", "The magnetic order is undecided, since the lowest states are too close to rank with confidence."]}, "run_times": {"this_property": ["r²SCAN relaxation in a fixed cell, 6 runs (10 atoms, 320 k-points, spin-polarised): from 27 s (1 step) to 53 s (4 steps) on 16 vCPUs (AMD EPYC), summing to 4.1 min."]}}